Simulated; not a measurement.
{"formula": "K2Na(O2)2", "space_group": "Ibam", "property": "relaxed structure and formation energy", "method": {"name": "r²SCAN", "program": "dft", "known_error": "On oxides and halides in our tests, it missed measured formation enthalpies by 0.07 eV per atom and volumes by 1% on average. Its competing phases and elements may have used any of our builds. Put on one zero, their energies agreed within 0.13 meV per atom in nine of ten, but about one magnetic run in fifty ended in another state."}, "notes": ["A learned potential took the relaxation's first steps, and DFT finished it. No distortion of lower symmetry was looked for, except any that an order of spins or orbitals brings, so the crystal may be unstable against one.", "The hull is built from a list of measured and predicted phases of these elements, in the same method. Most of those were relaxed by a learned potential and then loosely by DFT, which in a few left the potential's cell as it was.", "A label such as O1 counts that element's sites, in the structure's order.", "The formation energy is relative to bcc K, bcc Na and O₂ molecules.", "r²SCAN can give a metal moments that are too large, or that the real one lacks, and can choose the wrong order."], "caution": "Some of these results are doubtful; see the notes after them.", "values": {"formation_energy_eV_per_atom": -1.093, "energy_above_hull_meV_per_atom": 0, "cohesive_energy_eV_per_atom": 3.11, "band_gap_eV": 0.0, "states_at_fermi_level_per_eV_per_atom": 0.05, "unenhanced_sommerfeld_coefficient_mJ_per_K2_per_mol_of_atoms": 0.11, "density_g_per_cm3": 2.61, "volume_Å3_per_atom": 15.02, "magnetic_order": "ferromagnetic", "kind_of_order_is_decided_in_this_method": false, "net_moment_μB_per_formula_unit": 1.0, "dimensions_of_bonding": 3, "is_polar": false, "nearest_neighbours_Å": {"O–O": 1.42, "Na–O": 2.37, "K–O": 2.73}, "neighbours": {"K": "8 O at 2.73 to 2.82 Å", "Na": "8 O (4 at 2.37 and 4 at 2.39 Å)", "O1": "1 O at 1.42 Å, 2 Na at 2.39 Å and 4 K (2 at 2.75 and 2 at 2.78 Å)", "O2": "1 O at 1.42 Å, 2 Na at 2.37 Å and 4 K (2 at 2.73 and 2 at 2.82 Å)"}, "shortest_distances_of_other_pairs_Å": {"K–K": 3.18, "K–Na": 3.3, "Na–Na": 3.37}, "lowest_mixture_of_other_formulas": [{"formula": "K4(O2)3", "space_group": "R3c", "share_of_atoms": 0.714, "formation_energy_eV_per_atom": -1.043, "structure_is_by_analogy": true}, {"formula": "Na2O2", "space_group": "P-62m", "share_of_atoms": 0.286, "formation_energy_eV_per_atom": -1.196, "structure_is_from": "the Materials Project"}], "energy_above_that_mixture_meV_per_atom": -6}, "structure": {"cell": {"a": 6.383, "b": 9.78, "c": 6.736}, "sites": [["K", "8g", 0, 0.3375, 0.25], ["Na", "4a", 0, 0, 0.25], ["O", "8j", 0.1613, 0.1378, 0], ["O", "8j", 0.2392, 0.5081, 0]], "relaxed_in": "r²SCAN", "before_relaxation": {"source": "a calculated one from the Alexandria database", "space_group": "Cc", "cell": {"a": 9.309, "b": 10.346, "c": 6.758, "beta": 132.08}, "sites": [["K", "4a", 0, 0.0666, 0], ["K", "4a", 0.0039, 0.4029, 0.9016], ["Na", "4a", 0.4975, 0.2431, 0.8965], ["O", "4a", 0.2127, 0.4007, 0.754], ["O", "4a", 0.2595, 0.2246, 0.4201], ["O", "4a", 0.261, 0.103, 0.531], ["O", "4a", 0.3325, 0.3401, 0.0083]]}}, "notes_on_the_results": {"notes": ["The states at the Fermi level are averaged over about 0.1 eV. Its bands overlap so little that this average may be what gives it most of them, so they and the Sommerfeld coefficient are only rough.", "The crystal's relaxation moved far from the starting structure.", "The crystal's relaxation began in space group Cc with 14 atoms in the primitive cell, and ended within 0.03 Å of the higher symmetry of space group Ibam.", "Through its 8 O, Na shares faces with 2 Na. That count leaves out K.", "No other structure of this formula was found to lie lower.", "The magnetic order is undecided, since the lowest states are too close to rank with confidence.", "Any gap is under 0.05 eV, as the valence and conduction bands touch or nearly do. The crystal's O₂ or O₃ groups have unpaired electrons, which r²SCAN spreads into a band. The superoxides of K, Rb and Cs are really insulators (Kováčik et al., 2012, arXiv:1206.1423), and this crystal may well be one too."]}, "run_times": {"relaxation_and_ground_state": ["The learned potential PET-MAD, first guess at the structure, which DFT may not use (14 atoms): 15 s on 4 vCPUs (AMD EPYC).", "r²SCAN single point, 16 runs: from 12 s (14 atoms, 96 k-points, light settings) to 2.8 min (14 atoms, 96 k-points, spin-polarised, light settings) on 4 vCPUs, summing to 10 min.", "r²SCAN single point, 3 runs (spin-polarised, light settings): from 11 s (14 atoms, 80 k-points) to 16 s (28 atoms, 40 k-points) on 16 vCPUs, summing to 42 s.", "r²SCAN relaxation, 4 runs (spin-polarised): from 4 s (14 atoms, 432 k-points, 2 steps) to 8 s (28 atoms, 96 k-points, 10 steps) on one H100 GPU, summing to 22 s.", "r²SCAN relaxation, 2 runs (14 atoms, 192 k-points): 52 s (8 steps) and 86 s (spin-polarised, 6 steps) on 4 vCPUs.", "r²SCAN single point with band energies, 2 runs (14 atoms, 432 k-points, spin-polarised): 4 s (bands at 35 k-points) and 5 s (bands at 297 k-points) on one H100 GPU.", "r²SCAN single point with band energies (14 atoms, 432 k-points, bands at 13 k-points, spin-polarised): 39 s on 16 vCPUs (Intel Xeon).", "Together these used 72 vCPU-minutes and 31 s of an H100."]}}